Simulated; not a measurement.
{"material": "amorphous Ge₄₇S₅₃", "family": "infrared chalcogenide glasses", "design": {"base": "Ge", "second": "S", "second_percent": 53, "third": null, "third_percent": 0, "fourth": null, "fourth_percent": 0}, "nominal_atomic_percent": {"Ge": 47.0, "S": 53.0}, "method": "One cell of this glass, which learned potentials quenched from the melt and DFT then relaxed. One cell's values scatter about the glass's. The melts were cooled under a load, which was chosen to bring six trial glasses near their measured densities. So fast a quench leaves more disorder than a real glass has, and the composition may really crystallise or unmix. VASP then calculated the cells in r²SCAN+rVV10 at one k-point, without spin. A learned potential proposes how the ions follow a strain or a field, and directions in which it slides are pinned. That can leave one cell's modulus a fifth too high. The moduli are Voigt's averages, an upper bound. Neighbours are counted within 0.4 Å of the sum of their covalent radii but not across four-membered rings, and their means are over the atoms. The mean bond length averages each kind of bond's median. The formation energy is from the elements' crystals and molecules, with no correction. The electrons' responses are plain r²SCAN's. The spectrum is of independent electrons on a finer mesh, with the empty bands raised by HSE06's shift. Tauc's line is fitted where α is 100,000 to 400,000 per cm. The index is at 1550 nm, from that spectrum alone. The index leaves out the defects' absorption, below the Tauc gap or under 0.25 eV in r²SCAN. A nearly gapless cell's index can be a fifth from the others'.", "check_against_measurements": {"summary": "Against measurements on chalcogenide films and glasses, this method's mean error, and its root-mean-square error in a change, were: density 3% low and 4% (32 cases, and 1 with no value); Young's modulus 14% low and 20% (32 cases); index 7% high and 11% (18 cases); dielectric constant κ 4% high and 24% (8 cases, and 2 with no value); Tauc gap 22% low and 29% (27 cases). Over amorphous materials of all sorts, they were 1% high and 2% for 50 bond lengths, and 1% high and 13% for 53 coordination numbers. Between like materials the Tauc gap did no better than predicting no change. There were too few cases to judge dielectric constant κ. No formation energy or thermal conductivity was compared.", "properties": {"density": {"bar": "met", "least_change_taken_as_resolved": "10%"}, "Young's modulus": {"bar": "missed, with an error in a change of 20%, against a bar of 13% and 44% for predicting no change", "least_change_taken_as_resolved": "22%"}, "refractive index": {"bar": "missed, with an error in a change of 11%, against a bar of 3.5% and 22% for predicting no change", "least_change_taken_as_resolved": "13%"}, "mean bond length": {"bar": "missed, with an error in a change of 2.7% among films, against a bar of 2% and 22% for predicting no change", "least_change_taken_as_resolved": "4%"}, "mean coordination number": {"bar": "missed, with an error in a change of 13% (15% among films), against a bar of 10% and 69% for predicting no change", "least_change_taken_as_resolved": "17%"}}, "failed": {"Tauc gap, between like materials": "an error in a change of 29%, against a bar of 9% and 24% for predicting no change"}}, "atoms_in_the_cell": {"Ge": 47, "S": 53}, "density_g_per_cm3": 3.494, "youngs_modulus_gpa": 30.458, "mean_coordination": 2.9, "mean_bond_length_angstrom": 2.343, "formation_energy_ev_per_atom": -0.186, "bulk_modulus_gpa": 21.934, "shear_modulus_gpa": 12.005, "failures": [], "structure_from_the_learned_potential": {"cubic_cell_side_angstrom": 13.426, "positions_angstrom": {"Ge": [[6.797, 10.401, 10.723], [8.154, 2.03, 3.182], [2.999, 12.62, 11.374], [10.98, 10.485, 3.127], [12.931, 2.94, 7.19], [8.918, 4.565, 12.882], [11.504, 9.093, 6.249], [4.243, 2.353, 12.909], [8.852, 1.598, 10.944], [9.236, 9.845, 11.641], [8.145, 4.31, 5.793], [11.609, 5.612, 5.515], [11.064, 0.54, 11.77], [1.669, 5.05, 4.239], [9.441, 12.816, 8.513], [5.713, 12.764, 0.138], [10.324, 6.567, 10.191], [11.465, 3.402, 1.354], [3.204, 6.085, 12.762], [1.25, 4.68, 7.728], [8.235, 8.363, 1.282], [1.047, 3.91, 10.989], [5.368, 2.408, 6.042], [6.638, 6.359, 10.0], [5.562, 6.007, 6.906], [6.655, 0.469, 11.465], [3.871, 8.98, 12.606], [1.022, 2.001, 5.356], [12.886, 7.793, 13.015], [4.098, 7.874, 4.331], [11.287, 0.241, 2.171], [1.037, 0.953, 9.431], [0.336, 7.571, 10.634], [3.946, 6.503, 2.086], [6.587, 4.963, 0.214], [10.819, 6.27, 12.87], [0.453, 12.15, 6.591], [4.842, 10.706, 5.859], [4.918, 13.24, 3.749], [5.503, 8.996, 7.579], [10.721, 5.097, 3.127], [2.442, 11.1, 5.256], [0.798, 11.389, 0.805], [9.877, 10.935, 6.226], [10.276, 10.312, 0.744], [12.938, 9.983, 9.855], [1.583, 9.26, 2.045]], "S": [[10.929, 3.807, 6.675], [9.047, 10.95, 4.188], [4.536, 1.957, 3.878], [8.576, 4.517, 3.439], [3.794, 8.908, 1.531], [0.287, 6.249, 5.834], [5.186, 8.841, 9.828], [5.729, 9.425, 4.271], [13.331, 9.718, 7.453], [2.965, 12.206, 3.348], [5.0, 1.894, 10.892], [12.744, 1.565, 1.157], [10.718, 8.889, 9.983], [5.743, 4.753, 5.111], [2.214, 6.149, 10.59], [10.493, 7.18, 6.749], [5.282, 5.397, 11.839], [5.286, 4.921, 8.753], [8.256, 11.018, 7.766], [6.5, 12.621, 2.219], [2.12, 10.516, 12.314], [10.292, 6.929, 1.71], [8.442, 3.841, 10.809], [0.626, 7.288, 1.483], [10.306, 1.324, 3.789], [2.456, 3.679, 13.067], [5.771, 10.526, 12.893], [1.992, 12.705, 8.289], [0.965, 0.345, 11.556], [6.293, 6.535, 1.789], [6.131, 12.373, 9.862], [12.113, 8.828, 4.122], [12.526, 12.149, 3.242], [3.796, 7.487, 6.727], [12.419, 10.094, 13.203], [3.605, 0.233, 0.277], [9.467, 2.66, 0.537], [2.593, 3.719, 6.027], [10.016, 12.644, 0.528], [0.106, 3.429, 3.82], [10.483, 12.164, 10.371], [12.476, 5.929, 9.768], [7.739, 2.023, 5.601], [12.442, 4.658, 13.223], [1.993, 8.979, 4.371], [8.513, 1.364, 8.706], [2.338, 2.792, 9.279], [10.832, 12.871, 6.778], [7.184, 7.553, 7.113], [8.197, 7.863, 12.465], [5.763, 2.982, 0.974], [12.385, 1.583, 8.938], [5.904, 12.653, 5.69]]}}, "structure_relaxed_by_dft": {"cubic_cell_side_angstrom": 13.444, "positions_angstrom": {"Ge": [[6.807, 10.461, 10.758], [8.12, 2.061, 3.16], [2.927, 12.704, 11.392], [10.992, 10.554, 3.142], [12.981, 3.092, 7.333], [8.844, 4.719, 12.946], [11.638, 9.01, 6.241], [4.126, 2.349, 12.951], [8.699, 1.633, 10.947], [9.262, 9.839, 11.6], [8.123, 4.372, 5.786], [11.704, 5.54, 5.303], [10.95, 0.656, 11.845], [1.842, 4.114, 4.022], [9.546, 12.9, 8.558], [5.705, 12.813, 0.097], [10.469, 6.49, 10.097], [11.366, 3.485, 1.266], [3.245, 5.981, 12.796], [1.34, 4.859, 7.55], [8.209, 8.372, 1.253], [0.811, 4.268, 10.953], [5.433, 2.374, 6.091], [6.829, 5.94, 10.088], [5.573, 6.021, 7.025], [6.513, 0.515, 11.446], [3.82, 9.061, 12.689], [0.91, 1.59, 5.879], [12.864, 7.933, 13.096], [3.992, 7.814, 4.463], [11.291, 0.327, 2.138], [0.869, 1.163, 9.59], [0.442, 7.826, 10.779], [3.672, 6.558, 1.986], [6.504, 4.888, 0.286], [10.81, 6.404, 12.766], [0.637, 12.528, 6.405], [5.028, 10.679, 5.84], [5.087, 13.262, 3.705], [5.544, 9.041, 7.659], [10.633, 5.143, 3.045], [2.658, 11.313, 5.288], [0.778, 11.496, 0.874], [10.068, 10.929, 6.335], [10.249, 10.397, 0.77], [12.87, 9.99, 9.596], [1.539, 9.365, 2.165]], "S": [[11.027, 3.677, 6.348], [9.141, 11.022, 4.318], [4.682, 1.96, 3.875], [8.487, 4.581, 3.407], [3.733, 8.963, 1.593], [0.433, 5.899, 5.235], [5.2, 9.01, 9.858], [5.77, 9.23, 4.312], [0.023, 9.164, 7.46], [3.191, 12.184, 3.248], [4.772, 1.86, 10.88], [12.65, 1.673, 0.991], [10.677, 8.844, 9.879], [5.663, 4.804, 5.184], [2.288, 6.306, 10.691], [10.579, 7.05, 6.555], [5.26, 5.25, 11.881], [5.422, 4.67, 8.725], [8.407, 11.065, 7.839], [6.638, 12.71, 2.127], [2.068, 10.584, 12.394], [10.336, 6.986, 1.675], [8.358, 3.91, 10.83], [0.601, 7.385, 1.547], [10.312, 1.434, 3.744], [2.393, 3.709, 13.202], [5.822, 10.582, 12.945], [1.646, 12.814, 8.516], [0.926, 0.475, 11.697], [6.052, 6.5, 1.763], [6.121, 12.413, 9.841], [12.178, 8.897, 4.062], [12.539, 12.252, 3.208], [3.833, 7.534, 6.955], [12.414, 10.237, 13.255], [3.567, 0.205, 0.306], [9.347, 2.752, 0.547], [2.567, 3.271, 6.178], [9.969, 12.734, 0.558], [0.434, 2.308, 3.823], [10.525, 12.272, 10.455], [12.728, 6.103, 9.682], [7.803, 2.067, 5.604], [12.327, 4.686, 13.109], [2.002, 9.174, 4.513], [8.514, 1.395, 8.693], [2.165, 3.03, 9.364], [11.035, 12.892, 6.888], [7.215, 7.538, 7.251], [8.182, 7.889, 12.453], [5.812, 2.795, 0.881], [12.252, 1.965, 9.222], [6.148, 12.611, 5.595]]}}, "run_times": ["melt and quench on a learned NEP in LAMMPS, and an anneal on PET-MAD-S 1.6, 6 runs (100 atoms): 1,607 to 1,639 s each on 4 vCPUs (AMD EPYC).", "r²SCAN+rVV10 relaxation in VASP, 6 runs (100 atoms): 369 to 1,785 s each on 16 vCPUs (AMD EPYC, Intel Xeon).", "r²SCAN response to a field in VASP, 4 runs (100 atoms): 1,000 to 2,429 s each on 16 vCPUs (AMD EPYC, Intel Xeon).", "r²SCAN+rVV10 force constants in VASP, 4 runs (100 atoms): 405 to 638 s each on 16 vCPUs (AMD EPYC, Intel Xeon).", "r²SCAN+rVV10 elastic constants in VASP, 6 runs (100 atoms): 585 to 850 s each on 16 vCPUs (AMD EPYC, Intel Xeon).", "HSE06 levels in VASP, 4 runs (100 atoms): 92 to 110 s each on 16 vCPUs (AMD EPYC, Intel Xeon).", "r²SCAN optical spectrum in VASP, 4 runs (100 atoms): 360 to 584 s each on 16 vCPUs (AMD EPYC, Intel Xeon)."]}